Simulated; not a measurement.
{"material": "amorphous SiO₂ on InGaAs₂", "family": "amorphous insulators on silicon, germanium and other cubic channels", "design": {"channel": "InGaAs2", "host": "Si", "guest": null, "share": 0.4, "nitrogen": 0}, "what": "one periodic stack of amorphous SiO₂ and InGaAs₂(001), with two interfaces", "formula": "Ga24In24As40O118Si53", "method": "A stack is periodic, with two abrupt interfaces on InGaAs₂(001), and has no native oxide, interlayer, hydrogen or fixed charge. Both of the channel's faces end in Ga and In. The insulator has just enough extra anions to take the electrons of the faces' cut bonds. The channel is an unstrained, ordered cell of eight atoms, and not a random alloy. The insulator was melted and quenched between the faces by the learned potential PET-MAD, with every mass set to 25 u, under restraints that keep the channel whole, its back bonds free of anions, the anions apart and the film unpolarised. Then r²SCAN relaxed it for up to about eight steps at one k-point, with the channel's inner planes held, and lined up the two sides by the potentials at their atoms. The insulator's edges are medians over 6 cells of the glass alone, which PET-MAD quenched and r²SCAN relaxed. They are from PBE0 with 1/ε∞ of exact exchange, in one snapshot of PET-MAD's zero-point and 300 K vibrations. The channel's edges are HSE06's at r²SCAN's lattice, with the valence edge raised as spin–orbit coupling raises r²SCAN's. The code is our DFT code, but for the channel's lattice and spin–orbit shift and the glass's ε∞, which are VASP's.", "check_against_measurements": {"summary": "This method failed its check, against internal photoemission from one group on 12 channels and photoemission from seven groups on silicon. Between channels, a change in the insulator's conduction edge over the channel's valence edge was 0.68 eV off (root mean square), where 0.5 was allowed and predicting no change gives 0.70. A change of insulator was 0.69 eV off for electrons, against 0.64, and 0.87 for holes, against 0.92. Without silica, both were about twice as far off as predicting no change. Against internal photoemission, the conduction edges of insulators other than silica lay 0.5 eV too low on silicon, on average, and 0.5 eV too high on germanium. Barriers for holes were 0.7 eV too high on average, and Al₂O₃'s and HfO₂'s on silicon 0.9 to 2.3 eV too high. Nine of the alloy channels weren't compared, SiGe among them. The channel's gap, which the barrier for electrons subtracts, is unchecked, as are the density, the permittivity and the bonds.", "properties": {}}, "caveats": ["The potential feels no long-range field, and it sets where the ions near the interface end up, and so the interface's dipole. Melting eight pairs again in r²SCAN moved their mean barriers by up to 0.7 eV, and the standard errors leave that out.", "A stack has a gap if r²SCAN gives it over 0.3 eV at its one k-point. The others are averaged in, and the mean is unsound if they are the majority.", "By our own rule, a cell is partly crystallised if its cations' strongest Bragg peak is over half a perfect crystal's. Glassy ones have 0.15 to 0.4 of it, and some lie between.", "The hybrid's gaps of these glasses can miss those of real films by about 2 eV either way. Silica's is 9.9 eV against a measured 8.9 (Afanas'ev and Stesmans, 2000)."], "this_stack": {"electron_barrier_ev": 4.259, "hole_barrier_ev": 5.05, "r2scan_gap_at_one_k_point_ev": 1.063}, "mean_of_all_stacks": {"electron_barrier_ev": 4.735, "hole_barrier_ev": 4.574, "percent_with_a_gap": 90.0}, "partly_crystallised": false, "strongest_bragg_peak_of_the_cations": 0.15, "mean_atom_of_the_channel_faces": {"bonds_to_insulator_anions": 1.938, "bonds_to_insulator_cations": 0.062, "bonds_along_the_face": 0.0, "share_with_under_four_bonds": 0.125}, "largest_force_left_ev_angstrom": 0.043, "quench_ps": 13.8, "structure_from_learned_potential": {"lattice_angstrom": [[11.782, 0.0, 0.0], [0.0, 11.782, 0.0], [0.0, 0.0, 33.863]], "sites_fractional": [["Ga", 0.0136, 0.0239, 0.439], ["In", 0.2506, 0.2428, 0.4433], ["Ga", 0.0085, 0.4881, 0.4342], ["In", 0.2505, 0.7638, 0.4255], ["Ga", 0.4871, 0.9662, 0.4272], ["In", 0.7769, 0.313, 0.4378], ["Ga", 0.5201, 0.5002, 0.4236], ["In", 0.717, 0.7264, 0.4412], ["As", 0.1243, 0.3624, 0.3927], ["As", 0.3935, 0.1321, 0.3952], ["As", 0.0987, 0.883, 0.39], ["As", 0.3808, 0.6231, 0.3885], ["As", 0.6268, 0.3709, 0.3843], ["As", 0.884, 0.1407, 0.3975], ["As", 0.62, 0.8602, 0.3867], ["As", 0.8908, 0.6343, 0.3969], ["Ga", 0.0002, 0.2478, 0.3488], ["In", 0.2527, 0.0061, 0.3498], ["Ga", 0.9932, 0.7482, 0.348], ["In", 0.2451, 0.4946, 0.3475], ["Ga", 0.502, 0.2485, 0.3468], ["In", 0.7561, 0.0056, 0.3503], ["Ga", 0.4983, 0.7469, 0.345], ["In", 0.762, 0.5123, 0.3485], ["As", 0.1151, 0.125, 0.3044], ["As", 0.385, 0.375, 0.3044], ["As", 0.1151, 0.625, 0.3044], ["As", 0.385, 0.875, 0.3044], ["As", 0.6151, 0.125, 0.3044], ["As", 0.885, 0.375, 0.3044], ["As", 0.6151, 0.625, 0.3044], ["As", 0.885, 0.875, 0.3044], ["Ga", 0.0, 0.0, 0.2609], ["In", 0.25, 0.25, 0.2609], ["Ga", 0.0, 0.5, 0.2609], ["In", 0.25, 0.75, 0.2609], ["Ga", 0.5, 0.0, 0.2609], ["In", 0.75, 0.25, 0.2609], ["Ga", 0.5, 0.5, 0.2609], ["In", 0.75, 0.75, 0.2609], ["As", 0.1151, 0.375, 0.2174], ["As", 0.385, 0.125, 0.2174], ["As", 0.1151, 0.875, 0.2174], ["As", 0.385, 0.625, 0.2174], ["As", 0.6151, 0.375, 0.2174], ["As", 0.885, 0.125, 0.2174], ["As", 0.6151, 0.875, 0.2174], ["As", 0.885, 0.625, 0.2174], ["Ga", 0.0, 0.25, 0.174], ["In", 0.25, 0.0, 0.174], ["Ga", 0.0, 0.75, 0.174], ["In", 0.25, 0.5, 0.174], ["Ga", 0.5, 0.25, 0.174], ["In", 0.75, 0.0, 0.174], ["Ga", 0.5, 0.75, 0.174], ["In", 0.75, 0.5, 0.174], ["As", 0.1151, 0.125, 0.1305], ["As", 0.385, 0.375, 0.1305], ["As", 0.1151, 0.625, 0.1305], ["As", 0.385, 0.875, 0.1305], ["As", 0.6151, 0.125, 0.1305], ["As", 0.885, 0.375, 0.1305], ["As", 0.6151, 0.625, 0.1305], ["As", 0.885, 0.875, 0.1305], ["Ga", 0.0056, 0.0015, 0.0899], ["In", 0.2451, 0.258, 0.0835], ["Ga", 0.9933, 0.5007, 0.0892], ["In", 0.2574, 0.7493, 0.0863], ["Ga", 0.5017, 0.0023, 0.0848], ["In", 0.7547, 0.2477, 0.085], ["Ga", 0.4991, 0.5013, 0.0848], ["In", 0.7451, 0.7526, 0.0892], ["As", 0.087, 0.3787, 0.0403], ["As", 0.4096, 0.1521, 0.0395], ["As", 0.1282, 0.8939, 0.0456], ["As", 0.3805, 0.6266, 0.0379], ["As", 0.6459, 0.4024, 0.0443], ["As", 0.8962, 0.1162, 0.0448], ["As", 0.6103, 0.8662, 0.0447], ["As", 0.8883, 0.6345, 0.0492], ["Ga", 0.9909, 0.2235, 0.9927], ["In", 0.2418, 0.0522, 0.0068], ["Ga", 0.9899, 0.7748, 0.0112], ["In", 0.1942, 0.5441, 0.0053], ["Ga", 0.5476, 0.2951, 0.9961], ["In", 0.7791, 0.9629, 0.0073], ["Ga", 0.5157, 0.7436, 0.9947], ["In", 0.7466, 0.5594, 0.9957], ["O", 0.3717, 0.0292, 0.5951], ["O", 0.8725, 0.5249, 0.9559], ["O", 0.3961, 0.6091, 0.5092], ["O", 0.9238, 0.0804, 0.7481], ["O", 0.5057, 0.594, 0.8077], ["O", 0.3511, 0.9519, 0.6668], ["O", 0.1933, 0.3446, 0.7654], ["O", 0.8212, 0.8749, 0.8735], ["O", 0.6049, 0.8418, 0.7021], ["Si", 0.1356, 0.7944, 0.5289], ["Si", 0.8598, 0.0368, 0.5189], ["O", 0.7075, 0.5324, 0.8236], ["O", 0.198, 0.0239, 0.8752], ["O", 0.5935, 0.4226, 0.7678], ["Si", 0.0827, 0.9541, 0.8892], ["Si", 0.3144, 0.6318, 0.5467], ["O", 0.668, 0.7489, 0.8426], ["O", 0.4184, 0.4044, 0.5406], ["Si", 0.3372, 0.2929, 0.5386], ["Si", 0.8687, 0.1151, 0.9173], ["Si", 0.5145, 0.6553, 0.6044], ["O", 0.3101, 0.5136, 0.7909], ["Si", 0.9077, 0.5423, 0.6596], ["O", 0.3899, 0.2879, 0.7961], ["O", 0.0352, 0.8724, 0.8538], ["Si", 0.5921, 0.8282, 0.6553], ["Si", 0.3336, 0.026, 0.8596], ["Si", 0.9616, 0.9115, 0.5831], ["O", 0.1018, 0.6939, 0.98], ["O", 0.3031, 0.0082, 0.5199], ["O", 0.2591, 0.7578, 0.5457], ["Si", 0.9029, 0.5677, 0.9126], ["Si", 0.705, 0.1117, 0.843], ["O", 0.7766, 0.622, 0.5711], ["Si", 0.2784, 0.5774, 0.8882], ["Si", 0.6984, 0.2248, 0.5155], ["Si", 0.8207, 0.1545, 0.6663], ["Si", 0.4728, 0.491, 0.5082], ["O", 0.2634, 0.2883, 0.5792], ["Si", 0.9636, 0.42, 0.5825], ["O", 0.7895, 0.152, 0.8791], ["O", 0.7899, 0.6089, 0.8895], ["O", 0.3764, 0.5017, 0.9101], ["Si", 0.5832, 0.4804, 0.8115], ["Si", 0.3733, 0.8824, 0.7792], ["O", 0.3312, 0.6479, 0.8525], ["O", 0.5753, 0.9269, 0.4692], ["Si", 0.4738, 0.2531, 0.8327], ["O", 0.6068, 0.7242, 0.5716], ["O", 0.672, 0.2359, 0.5626], ["O", 0.1121, 0.5312, 0.4725], ["O", 0.6522, 0.101, 0.006], ["O", 0.3961, 0.401, 0.731], ["O", 0.7118, 0.7804, 0.6365], ["O", 0.9212, 0.6803, 0.6619], ["O", 0.8223, 0.201, 0.6219], ["Si", 0.9093, 0.8375, 0.8382], ["O", 0.5992, 0.6079, 0.4464], ["Si", 0.5952, 0.9349, 0.7376], ["Si", 0.0058, 0.9563, 0.672], ["Si", 0.4047, 0.0507, 0.5496], ["O", 0.6486, 0.9861, 0.849], ["Si", 0.0766, 0.4044, 0.8739], ["Si", 0.3623, 0.4007, 0.9417], ["O", 0.3412, 0.9137, 0.4483], ["O", 0.6891, 0.3349, 0.4895], ["O", 0.7738, 0.5158, 0.6579], ["Si", 0.761, 0.6453, 0.8445], ["O", 0.1479, 0.1889, 0.9718], ["O", 0.7662, 0.0522, 0.9438], ["Si", 0.2474, 0.9696, 0.479], ["O", 0.5198, 0.9794, 0.542], ["O", 0.541, 0.0366, 0.9409], ["O", 0.9168, 0.0271, 0.5628], ["Si", 0.9939, 0.5695, 0.7366], ["O", 0.576, 0.4713, 0.6904], ["O", 0.3003, 0.9329, 0.7422], ["O", 0.0674, 0.3499, 0.8309], ["Si", 0.3231, 0.3872, 0.7714], ["O", 0.2729, 0.1333, 0.7012], ["O", 0.4004, 0.9494, 0.892], ["O", 0.9008, 0.4106, 0.4579], ["O", 0.4978, 0.7348, 0.6425], ["O", 0.0719, 0.879, 0.5574], ["O", 0.9454, 0.868, 0.7026], ["O", 0.4795, 0.1395, 0.6538], ["O", 0.0552, 0.6872, 0.5215], ["Si", 0.6135, 0.997, 0.5072], ["Si", 0.0691, 0.372, 0.7841], ["O", 0.2094, 0.5431, 0.5452], ["Si", 0.1066, 0.7272, 0.9325], ["O", 0.999, 0.478, 0.5413], ["O", 0.9191, 0.0606, 0.669], ["O", 0.9619, 0.4655, 0.8872], ["Si", 0.8313, 0.0142, 0.775], ["O", 0.4488, 0.4032, 0.9767], ["Si", 0.1664, 0.2747, 0.6116], ["O", 0.3399, 0.9586, 0.8176], ["O", 0.5685, 0.2638, 0.7132], ["O", 0.533, 0.0483, 0.7218], ["O", 0.891, 0.8527, 0.9823], ["Si", 0.2648, 0.994, 0.7012], ["O", 0.0703, 0.2072, 0.7065], ["O", 0.1819, 0.4916, 0.8731], ["Si", 0.5334, 0.3905, 0.726], ["O", 0.9807, 0.0397, 0.904], ["O", 0.8845, 0.6602, 0.7388], ["O", 0.8539, 0.8244, 0.5804], ["O", 0.0484, 0.3163, 0.5927], ["O", 0.3914, 0.1547, 0.8549], ["O", 0.133, 0.9689, 0.6893], ["O", 0.9414, 0.9877, 0.4847], ["O", 0.8272, 0.1689, 0.5112], ["Si", 0.6833, 0.8647, 0.8684], ["O", 0.6192, 0.6517, 0.9739], ["O", 0.4212, 0.1833, 0.5412], ["O", 0.4412, 0.8389, 0.9599], ["O", 0.3938, 0.6272, 0.5857], ["O", 0.7311, 0.7141, 0.5021], ["Si", 0.6423, 0.1125, 0.9589], ["O", 0.1159, 0.864, 0.9249], ["O", 0.964, 0.4852, 0.6994], ["O", 0.6949, 0.1087, 0.6757], ["O", 0.5824, 0.5444, 0.6173], ["O", 0.9965, 0.6724, 0.9118], ["O", 0.3267, 0.2718, 0.9257], ["O", 0.1672, 0.067, 0.4582], ["Si", 0.7454, 0.2907, 0.5978], ["Si", 0.3732, 0.6276, 0.8075], ["Si", 0.7525, 0.7432, 0.593], ["O", 0.8331, 0.38, 0.5785], ["O", 0.7229, 0.9614, 0.7519], ["O", 0.1061, 0.3001, 0.9042], ["O", 0.4574, 0.4302, 0.4663], ["Si", 0.1935, 0.2825, 0.9396], ["Si", 0.648, 0.4686, 0.6499], ["O", 0.1674, 0.8557, 0.4862], ["O", 0.6043, 0.8496, 0.9067], ["O", 0.7864, 0.1108, 0.8049], ["O", 0.8805, 0.704, 0.8283], ["Si", 0.5692, 0.1454, 0.6903], ["O", 0.3474, 0.7467, 0.785], ["O", 0.225, 0.414, 0.9586], ["O", 0.5529, 0.9433, 0.6335], ["O", 0.5235, 0.3861, 0.8418], ["O", 0.9698, 0.294, 0.7664], ["O", 0.6134, 0.2437, 0.9501], ["Si", 0.4362, 0.0174, 0.6368], ["O", 0.0364, 0.5039, 0.7749], ["O", 0.5954, 0.5315, 0.5275], ["O", 0.51, 0.8894, 0.7715], ["O", 0.8527, 0.2457, 0.7007], ["O", 0.2576, 0.2857, 0.5003], ["Si", 0.4947, 0.9157, 0.9251], ["O", 0.0088, 0.9089, 0.6275], ["O", 0.8905, 0.9108, 0.7983], ["O", 0.7409, 0.9643, 0.5212], ["O", 0.6588, 0.344, 0.6303], ["Si", 0.6799, 0.635, 0.5349], ["Si", 0.0923, 0.5533, 0.5188], ["Si", 0.9543, 0.7342, 0.7048], ["O", 0.5972, 0.191, 0.8318], ["O", 0.9722, 0.5048, 0.62], ["Si", 0.1764, 0.2044, 0.6772], ["O", 0.9142, 0.2155, 0.9461], ["O", 0.2031, 0.328, 0.6559], ["O", 0.6136, 0.1306, 0.4962], ["Si", 0.9535, 0.2062, 0.7306], ["O", 0.2238, 0.6655, 0.9193], ["O", 0.0758, 0.6727, 0.7187], ["O", 0.1489, 0.1484, 0.6328]]}, "structure_after_r2scan": {"lattice_angstrom": [[11.782, 0.0, 0.0], [0.0, 11.782, 0.0], [0.0, 0.0, 33.863]], "sites_fractional": [["Ga", 0.0149, 0.0158, 0.4381], ["In", 0.2508, 0.2373, 0.4447], ["Ga", 0.008, 0.4774, 0.4322], ["In", 0.2502, 0.7577, 0.4229], ["Ga", 0.4846, 0.9591, 0.4277], ["In", 0.7745, 0.3049, 0.4368], ["Ga", 0.5199, 0.494, 0.4235], ["In", 0.7206, 0.7159, 0.4424], ["As", 0.1261, 0.3532, 0.392], ["As", 0.3948, 0.1293, 0.3963], ["As", 0.0991, 0.8792, 0.3887], ["As", 0.3833, 0.6188, 0.3881], ["As", 0.6265, 0.3663, 0.3836], ["As", 0.8857, 0.1365, 0.3975], ["As", 0.6226, 0.8558, 0.3883], ["As", 0.8941, 0.6318, 0.397], ["Ga", 0.9985, 0.2451, 0.3483], ["In", 0.2536, 0.0063, 0.3502], ["Ga", 0.9916, 0.7459, 0.3472], ["In", 0.2437, 0.4925, 0.3477], ["Ga", 0.5002, 0.2468, 0.3466], ["In", 0.754, 0.0035, 0.3508], ["Ga", 0.4993, 0.747, 0.3453], ["In", 0.761, 0.5112, 0.3491], ["As", 0.1151, 0.125, 0.3044], ["As", 0.385, 0.375, 0.3044], ["As", 0.1151, 0.625, 0.3044], ["As", 0.385, 0.875, 0.3044], ["As", 0.6151, 0.125, 0.3044], ["As", 0.885, 0.375, 0.3044], ["As", 0.6151, 0.625, 0.3044], ["As", 0.885, 0.875, 0.3044], ["Ga", 0.0, 0.0, 0.2609], ["In", 0.25, 0.25, 0.2609], ["Ga", 0.0, 0.5, 0.2609], ["In", 0.25, 0.75, 0.2609], ["Ga", 0.5, 0.0, 0.2609], ["In", 0.75, 0.25, 0.2609], ["Ga", 0.5, 0.5, 0.2609], ["In", 0.75, 0.75, 0.2609], ["As", 0.1151, 0.375, 0.2174], ["As", 0.385, 0.125, 0.2174], ["As", 0.1151, 0.875, 0.2174], ["As", 0.385, 0.625, 0.2174], ["As", 0.6151, 0.375, 0.2174], ["As", 0.885, 0.125, 0.2174], ["As", 0.6151, 0.875, 0.2174], ["As", 0.885, 0.625, 0.2174], ["Ga", 0.0, 0.25, 0.174], ["In", 0.25, 0.0, 0.174], ["Ga", 0.0, 0.75, 0.174], ["In", 0.25, 0.5, 0.174], ["Ga", 0.5, 0.25, 0.174], ["In", 0.75, 0.0, 0.174], ["Ga", 0.5, 0.75, 0.174], ["In", 0.75, 0.5, 0.174], ["As", 0.1151, 0.125, 0.1305], ["As", 0.385, 0.375, 0.1305], ["As", 0.1151, 0.625, 0.1305], ["As", 0.385, 0.875, 0.1305], ["As", 0.6151, 0.125, 0.1305], ["As", 0.885, 0.375, 0.1305], ["As", 0.6151, 0.625, 0.1305], ["As", 0.885, 0.875, 0.1305], ["Ga", 0.0048, 0.0016, 0.0894], ["In", 0.2437, 0.2579, 0.0834], ["Ga", 0.993, 0.5, 0.0887], ["In", 0.2566, 0.7489, 0.0864], ["Ga", 0.5006, 0.0026, 0.0848], ["In", 0.7524, 0.2492, 0.0851], ["Ga", 0.4978, 0.5015, 0.0848], ["In", 0.7453, 0.752, 0.0893], ["As", 0.0813, 0.3714, 0.0401], ["As", 0.405, 0.151, 0.0394], ["As", 0.1242, 0.8895, 0.0451], ["As", 0.3759, 0.6229, 0.0377], ["As", 0.6408, 0.4008, 0.0437], ["As", 0.8898, 0.1133, 0.0446], ["As", 0.6045, 0.8621, 0.0455], ["As", 0.8836, 0.6304, 0.0482], ["Ga", 0.9824, 0.2154, 0.9911], ["In", 0.2404, 0.0442, 0.0066], ["Ga", 0.9836, 0.773, 0.0107], ["In", 0.187, 0.5398, 0.0065], ["Ga", 0.5371, 0.29, 0.9973], ["In", 0.7706, 0.9589, 0.0071], ["Ga", 0.5086, 0.7411, 0.9954], ["In", 0.7393, 0.5553, 0.9949], ["O", 0.3623, 0.0099, 0.595], ["O", 0.8648, 0.5128, 0.9555], ["O", 0.3963, 0.5942, 0.5083], ["O", 0.9078, 0.0684, 0.7481], ["O", 0.4922, 0.5808, 0.8043], ["O", 0.3352, 0.9386, 0.6675], ["O", 0.1808, 0.3342, 0.7628], ["O", 0.8061, 0.8632, 0.8748], ["O", 0.5899, 0.8221, 0.7034], ["Si", 0.131, 0.7791, 0.5265], ["Si", 0.857, 0.0206, 0.5168], ["O", 0.6918, 0.5221, 0.8243], ["O", 0.1824, 0.0132, 0.8743], ["O", 0.5848, 0.4064, 0.7678], ["Si", 0.0681, 0.9431, 0.8888], ["Si", 0.3115, 0.6179, 0.5448], ["O", 0.6507, 0.7369, 0.8452], ["O", 0.4194, 0.3908, 0.5407], ["Si", 0.3362, 0.281, 0.5405], ["Si", 0.8558, 0.1066, 0.9162], ["Si", 0.507, 0.6395, 0.6042], ["O", 0.2943, 0.5018, 0.7904], ["Si", 0.9003, 0.5273, 0.6579], ["O", 0.3748, 0.2769, 0.7953], ["O", 0.0199, 0.8599, 0.8539], ["Si", 0.5798, 0.8108, 0.6564], ["Si", 0.3182, 0.0159, 0.86], ["Si", 0.955, 0.8945, 0.5825], ["O", 0.0931, 0.6869, 0.9797], ["O", 0.3051, 0.997, 0.519], ["O", 0.2558, 0.7434, 0.5424], ["Si", 0.8943, 0.5556, 0.9122], ["Si", 0.6887, 0.1014, 0.8426], ["O", 0.7713, 0.6085, 0.5731], ["Si", 0.2693, 0.5683, 0.8881], ["Si", 0.6959, 0.2089, 0.5139], ["Si", 0.8078, 0.1409, 0.6658], ["Si", 0.4731, 0.4763, 0.508], ["O", 0.2633, 0.2807, 0.5814], ["Si", 0.9601, 0.4056, 0.5813], ["O", 0.7767, 0.1416, 0.8776], ["O", 0.7799, 0.5966, 0.8897], ["O", 0.3667, 0.494, 0.9106], ["Si", 0.5697, 0.4683, 0.8108], ["Si", 0.3591, 0.8696, 0.78], ["O", 0.3244, 0.6354, 0.852], ["O", 0.5617, 0.9104, 0.4713], ["Si", 0.4568, 0.2429, 0.8325], ["O", 0.6011, 0.7097, 0.5725], ["O", 0.6688, 0.2196, 0.561], ["O", 0.1139, 0.5036, 0.4716], ["O", 0.6424, 0.0946, 0.006], ["O", 0.3873, 0.3922, 0.7307], ["O", 0.7012, 0.7661, 0.6381], ["O", 0.9113, 0.6657, 0.66], ["O", 0.8149, 0.1852, 0.6211], ["Si", 0.8929, 0.8275, 0.8389], ["O", 0.6032, 0.5975, 0.4469], ["Si", 0.5812, 0.918, 0.7379], ["Si", 0.9929, 0.943, 0.6717], ["Si", 0.4024, 0.0373, 0.5504], ["O", 0.6354, 0.9747, 0.8489], ["Si", 0.0683, 0.3949, 0.8729], ["Si", 0.352, 0.3944, 0.9427], ["O", 0.3354, 0.9081, 0.4468], ["O", 0.6874, 0.3206, 0.4888], ["O", 0.7667, 0.4998, 0.6563], ["Si", 0.7453, 0.6346, 0.8455], ["O", 0.1389, 0.1826, 0.9712], ["O", 0.7534, 0.0468, 0.9432], ["Si", 0.244, 0.962, 0.4787], ["O", 0.5205, 0.9697, 0.5443], ["O", 0.5284, 0.0365, 0.9402], ["O", 0.9165, 0.0092, 0.5603], ["Si", 0.9818, 0.5564, 0.7353], ["O", 0.5712, 0.4525, 0.6899], ["O", 0.286, 0.921, 0.7431], ["O", 0.0609, 0.3399, 0.8297], ["Si", 0.3103, 0.3767, 0.7702], ["O", 0.2593, 0.1205, 0.7026], ["O", 0.385, 0.944, 0.8936], ["O", 0.8886, 0.4163, 0.4551], ["O", 0.4878, 0.7166, 0.6428], ["O", 0.0635, 0.8503, 0.5584], ["O", 0.9307, 0.8534, 0.7013], ["O", 0.4649, 0.124, 0.6539], ["O", 0.0558, 0.6702, 0.5158], ["Si", 0.6087, 0.9824, 0.5075], ["Si", 0.058, 0.3604, 0.7829], ["O", 0.2073, 0.5283, 0.5439], ["Si", 0.0964, 0.7175, 0.9322], ["O", 0.9962, 0.4651, 0.5405], ["O", 0.9045, 0.0457, 0.6693], ["O", 0.9523, 0.4544, 0.8859], ["Si", 0.8141, 0.0036, 0.7749], ["O", 0.437, 0.3978, 0.9782], ["Si", 0.1629, 0.2638, 0.6123], ["O", 0.3276, 0.9452, 0.8186], ["O", 0.5529, 0.2467, 0.7139], ["O", 0.5207, 0.0309, 0.721], ["O", 0.8854, 0.8513, 0.9816], ["Si", 0.2504, 0.9815, 0.7021], ["O", 0.0555, 0.1918, 0.7055], ["O", 0.1722, 0.4836, 0.8726], ["Si", 0.5242, 0.3756, 0.726], ["O", 0.9665, 0.0293, 0.903], ["O", 0.8705, 0.6445, 0.7366], ["O", 0.8428, 0.8133, 0.582], ["O", 0.046, 0.3033, 0.5919], ["O", 0.3729, 0.1454, 0.8543], ["O", 0.1184, 0.9568, 0.6904], ["O", 0.9371, 0.9728, 0.482], ["O", 0.8244, 0.153, 0.5098], ["Si", 0.6681, 0.8548, 0.8699], ["O", 0.614, 0.6526, 0.9738], ["O", 0.4187, 0.1707, 0.5439], ["O", 0.4305, 0.8405, 0.9626], ["O", 0.3877, 0.6136, 0.5845], ["O", 0.7298, 0.7019, 0.5039], ["Si", 0.6312, 0.1091, 0.9592], ["O", 0.1027, 0.8543, 0.9244], ["O", 0.956, 0.4713, 0.6979], ["O", 0.6813, 0.0968, 0.6747], ["O", 0.5732, 0.5277, 0.6171], ["O", 0.9874, 0.6604, 0.9114], ["O", 0.3185, 0.2653, 0.9264], ["O", 0.1651, 0.0622, 0.459], ["Si", 0.7406, 0.2754, 0.5962], ["Si", 0.36, 0.6149, 0.8065], ["Si", 0.744, 0.7297, 0.5947], ["O", 0.8302, 0.3635, 0.5773], ["O", 0.7093, 0.9451, 0.7516], ["O", 0.0988, 0.2918, 0.9034], ["O", 0.4589, 0.4177, 0.4656], ["Si", 0.1845, 0.2763, 0.9394], ["Si", 0.641, 0.4517, 0.6489], ["O", 0.16, 0.852, 0.4862], ["O", 0.5894, 0.8451, 0.9084], ["O", 0.764, 0.102, 0.803], ["O", 0.8622, 0.6952, 0.8279], ["Si", 0.5555, 0.1298, 0.6902], ["O", 0.3315, 0.7342, 0.7847], ["O", 0.2139, 0.4078, 0.9585], ["O", 0.5396, 0.9265, 0.6354], ["O", 0.5064, 0.3764, 0.8411], ["O", 0.9588, 0.2809, 0.7658], ["O", 0.6047, 0.2414, 0.9511], ["Si", 0.4227, 0.0008, 0.6374], ["O", 0.0226, 0.4917, 0.7739], ["O", 0.595, 0.517, 0.5277], ["O", 0.4957, 0.8757, 0.7722], ["O", 0.8391, 0.2327, 0.7002], ["O", 0.2553, 0.2732, 0.5025], ["Si", 0.4812, 0.914, 0.9265], ["O", 0.0013, 0.8986, 0.627], ["O", 0.8739, 0.9039, 0.7998], ["O", 0.7376, 0.9491, 0.5195], ["O", 0.6529, 0.3285, 0.6285], ["Si", 0.6776, 0.6213, 0.5358], ["Si", 0.0915, 0.5356, 0.5168], ["Si", 0.9411, 0.7199, 0.7032], ["O", 0.5796, 0.1802, 0.833], ["O", 0.9669, 0.4903, 0.6189], ["Si", 0.1649, 0.1916, 0.6776], ["O", 0.9042, 0.2066, 0.9445], ["O", 0.1926, 0.3161, 0.6573], ["O", 0.6101, 0.1151, 0.4948], ["Si", 0.9396, 0.1931, 0.7302], ["O", 0.2146, 0.6585, 0.9184], ["O", 0.0625, 0.6607, 0.7179], ["O", 0.1444, 0.1364, 0.6327]]}, "definitions": "The barrier for holes is the channel's valence edge less the insulator's, and that for electrons is the insulator's conduction edge less the channel's. By our own rule, the glass's valence edge passes over one filled level for every 20 anions, which in oxides usually puts it 0.2 to 0.7 eV under the highest, and with nitrogen can put it further. Its conduction edge passes over up to as many empty levels that are spread over fewer than ten atoms.", "run_times": ["r²SCAN and HSE06 on the channel's crystal in our DFT code (8 atoms): 279 s on 16 vCPUs (AMD EPYC).", "melt, quench and vibrations of the glass with PET-MAD, 6 runs (117 atoms): 2,438 to 2,602 s each on 4 vCPUs (AMD EPYC).", "r²SCAN relaxation of the glass in our DFT code, 6 runs (117 atoms): 114 to 294 s each on 16 vCPUs (AMD EPYC, Intel Xeon).", "levels of the glass in our DFT code, once with HSE06 and twice with dielectric-dependent PBE0, 6 runs (117 atoms): 205 to 374 s each on 16 vCPUs (AMD EPYC, Intel Xeon).", "melt and quench of the insulator on the channel with PET-MAD, 10 runs (259 atoms): 742 to 1,656 s each on 16 vCPUs (AMD EPYC, Intel Xeon).", "r²SCAN relaxation of the stack in our DFT code, 10 runs (259 atoms): 201 to 949 s each on 16 vCPUs (AMD EPYC)."]}